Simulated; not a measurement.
{"formula": "La2Pt4ZnAl3", "space_group": "P-4m2", "property": "orbital make-up of the electronic states", "method": {"name": "r²SCAN, with Löwdin's projections of the states", "program": "our DFT code", "known_error": "In our tests on 61 crystals, our DFT code and VASP agreed within 0.05 eV on a centre and 1 point on a share nine times in ten, but another choice of orbitals often changes a share by 10 to 60% of itself, and typically moves a centre by 0.1 eV, or by 0.3 for an early metal's d and 0.7 for a metal's p."}, "notes": ["Our DFT code projects the states on free atoms' orbitals, made orthogonal by Löwdin's method, and our own script averages over energy, so counts and shares are approximate.", "A shell's centre is the mean energy of the middle 80% of its filled states, over all its element's atoms, and its marks are the means around their 10% and 90% points. Its count includes its share of the bonds, so a formally empty shell has one too.", "In our tests against measurement (in arXiv:1505.05245 and arXiv:2007.11150), r²SCAN put the d states of Zn and Cd 1.6 to 3.2 eV too high.", "Energies are from the Fermi level, and states are counted down to −12 eV, or −17 for La 5d, Zn 3d and Al 3p. A shell may have gaps between its marks, so its centre is a mean and needn't be a level. Weight in a distant band can pull a mark far out, and the centre too.", "Densities of states are of both spins, and are converged to about 5%, except beside narrow peaks and in dips. Those at the Fermi level are averaged over about 0.1 eV, so beside a steep edge they take in its tail.", "The rest of the states lies in shells that aren't named, such as most elements' outer s, or in no orbital, as between the atoms. Most metals' empty p shells aren't projected on, so their neighbours' counts and shares take in part of that weight.", "The d shell of La is wide enough to take in part of the neighbours' states, so its weight in the filled states and at the Fermi level can be too high.", "The f shell of La is empty in the free atom, so its count is mixed in from other states, and its weight in the filled states and at the Fermi level depends much on the projection.", "These states are calculated without spin–orbit coupling, which would split Pt 5d."], "structure": {"cell": {"a": 4.368, "c": 10.216}, "sites": [["La", "2g", 0, 0.5, 0.2508], ["Pt", "1a", 0, 0, 0], ["Pt", "1b", 0.5, 0.5, 0], ["Pt", "2g", 0, 0.5, 0.6335], ["Zn", "1c", 0.5, 0.5, 0.5], ["Al", "1d", 0, 0, 0.5], ["Al", "2g", 0, 0.5, 0.8782]], "relaxed_in": "r²SCAN", "starting_structure": "a calculated one from the Alexandria database"}, "values": {"filled_shells": {"La 5d": {"electrons_per_atom": 2.1, "centre_eV": -2.76, "lower_mark_eV": -6.5, "upper_mark_eV": -0.2}, "La 4f": {"electrons_per_atom": 0.2, "centre_eV": -2.22, "lower_mark_eV": -5.0, "upper_mark_eV": -0.2}, "Pt 5d": {"electrons_per_atom": 9.1, "centre_eV": -3.73, "lower_mark_eV": -5.3, "upper_mark_eV": -2.4}, "Zn 3d": {"electrons_per_atom": 9.9, "centre_eV": -7.38, "lower_mark_eV": -7.5, "upper_mark_eV": -6.7}, "Al 3p": {"electrons_per_atom": 2.1, "centre_eV": -3.25, "lower_mark_eV": -6.3, "upper_mark_eV": -0.4}}, "states_at_the_fermi_level_per_eV_per_atom": 0.74, "mean_states_per_eV_per_atom_in_ranges_from_the_fermi_level": {"−1.5 to 0 eV": 0.42, "−0.3 to 0 eV": 0.68, "0 to 0.3 eV": 0.72, "0 to 1.5 eV": 0.53}, "shares_at_the_fermi_level_percent": {"La 5d": 32, "Al 3p": 30, "Pt 5d": 18, "La 4f": 3, "the rest": 17}, "states_at_the_fermi_level_per_eV_per_atom_of_its_element": {"La 5d": 1.19, "La 4f": 0.13, "Pt 5d": 0.33, "Zn 3d": 0.015, "Al 3p": 0.74}}, "ground_state": {"method": "r²SCAN", "program": "our DFT code", "energy_above_hull_meV_per_atom": 15, "magnetic_order": "none"}, "notes_on_the_results": {"notes": ["Within 1.5 eV of the Fermi level the density of states, per eV and atom and averaged over about 0.1 eV, is highest (0.74) at the Fermi level. Within 1.5 eV of the Fermi level it is lowest (0.20) at −1.20 eV."]}, "run_times": {"this_property": ["Our DFT code, r²SCAN single point with density of states (10 atoms, 256 k-points, 1,575-point k-mesh for the density of states): 28 s on 16 vCPUs (AMD EPYC)."]}}